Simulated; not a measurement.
{"formula": "V2CrNiIr2Al2", "space_group": "P-4m2", "property": "Bader charges", "method": {"name": "r²SCAN, with Bader's analysis of the density", "program": "our DFT code", "known_error": "In our tests on over 100 crystals, our DFT code's and VASP's mean charges of an element differed by 0.01 e in the median, and by about 0.3 e at most, in perchlorates, where our DFT code's match a calculation with all the electrons."}, "notes": ["A Bader charge is not an oxidation state: in a salt it's usually smaller, and in an alloy it also counts how the atoms share the space.", "Our own script averages the atoms' charges, and gives any maximum of the density on a bond between two like atoms of a non-metal or metalloid to those atoms.", "Electrons between the atoms, as in an electride, count as an atom's unless the density has a maximum there.", "The values leave out spin–orbit coupling.", "The remaining notes are on the crystal's structure and ground state.", "r²SCAN puts the magnetic metals Cr, Fe and Co too low in energy beside many of their compounds, so one that has been made can seem unstable, most of all where that element is among its competing phases.", "r²SCAN can give a metal moments that are too large, or that the real one lacks, and can choose the wrong order."], "values": {"mean_charges_e": {"V": 1.1, "Cr": 0.17, "Ni": -0.63, "Ir": -2.88, "Al": 2.0}, "mean_basin_volumes_Å3": {"V": 9.4, "Cr": 12.1, "Ni": 13.7, "Ir": 24.9, "Al": 5.2}}, "structure": {"cell": {"a": 4.167, "c": 6.041}, "sites": [["V", "2g", 0, 0.5, 0.2381], ["Cr", "1a", 0, 0, 0], ["Ni", "1c", 0.5, 0.5, 0.5], ["Ir", "1b", 0.5, 0.5, 0], ["Ir", "1d", 0, 0, 0.5], ["Al", "2g", 0, 0.5, 0.7391]], "relaxed_in": "r²SCAN", "starting_structure": "a calculated one from the Open Quantum Materials Database"}, "ground_state": {"method": "r²SCAN", "program": "our DFT code", "energy_above_hull_meV_per_atom": 54, "magnetic_order": "ferrimagnetic"}, "run_times": {"this_property": ["Our DFT code, r²SCAN single point with Bader charges (8 atoms, 810 k-points, spin-polarised): 1.8 min on 4 vCPUs (AMD EPYC)."]}}